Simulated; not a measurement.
{"formula": "ZrSe2", "space_group": "I4/m", "property": "refractive index and optical absorption", "method": {"name": "r²SCAN+rVV10 by independent particles, moved to HSE06's gap, without excitons, local fields, phonons or spin–orbit coupling", "program": "dft", "known_error": "In our tests on 54 crystals with direct gaps over 1.2 eV, it missed the refractive index measured below the gap by 3% on average, while Abbe numbers were about a quarter too high, and absorption near the edge was often only half the measured."}, "notes": ["The onsets share the error of HSE06's gap. In our tests on 150 semiconductors to which it gave 1 to 4 eV, HSE06 missed the measured gap by 0.3 eV on average, and was up to about 1 eV too narrow in ionic ones.", "Coordinates of k are in the reciprocal axes of the conventional cell."], "caution": "Some of these results are doubtful; see the notes after them.", "structure": {"cell": {"a": 13.777, "c": 3.814}, "sites": [["Zr", "8h", 0.1627, 0.3302, 0], ["Se", "8h", 0.0374, 0.6661, 0], ["Se", "8h", 0.3067, 0.6456, 0]], "relaxed_in": "r²SCAN+rVV10", "starting_structure": "a calculated one from the Open Quantum Materials Database"}, "values": {"refractive_index_at_long_wavelengths": 3.06, "electronic_permittivity": 9.34, "refractive_index_at_589_nm": 4.18, "refractive_index_at_589_nm_by_polarisation": {"across c": 3.92, "along c": 4.66}, "birefringence_at_long_wavelengths": 0.332, "birefringence_at_589_nm": 0.739, "abbe_number": null, "onset_of_direct_absorption_at_1_per_μm_eV": 1.42, "onset_above_band_gap_eV": 0.15, "onset_of_direct_absorption_at_10_per_μm_eV": 1.93, "direct_absorption_at_589_nm_per_μm": 14, "efficiency_of_an_ideal_solar_cell_0.5_μm_thick_by_direct_absorption_percent": 28.4}, "ground_state": {"method": "r²SCAN+rVV10", "program": "dft", "energy_above_hull_meV_per_atom": 92, "magnetic_order": "none"}, "notes_on_the_results": {"notes": ["Every transition is moved up by 0.37 eV, which makes the least direct gap 1.33 eV, as in HSE06. The band gap in HSE06 is 1.27 eV, and without phonons nothing is absorbed between the two.", "The transition across r²SCAN+rVV10's least direct gap, at a point near k = (0.24, 0.43, 0), is weak: its Kane energy 2|p|²/m is 0.04 eV, as a mean over polarisations (0.06 across c and 0.00 along c). The first transition at that point whose mean Kane energy is 1 eV or more lies 0.64 eV higher.", "The polarisations' onsets lie close together: their spread, from where one reaches 1 per μm to where all do, is 0.06 eV.", "Up to 8 eV, the mean ε₂, smoothed by 0.1 eV, has peaks of 16 at 2.4 eV and 7.9 at 6.5 eV.", "Light of 589 nm lies above the direct gap, so the index there is the real part of a complex one, which we haven't tested and which can change fast with the wavelength. The mean index doesn't rise from 656 nm to 486, where it is 3.89 and 3.30, so it has no Abbe number.", "Sunlight (AM1.5G) offers 36.7 mA/cm² above the band gap of 1.27 eV, of which a film 500 nm thick on a mirror, with no reflection at its front, absorbs 31.8 by direct transitions. With only the radiative loss of a perfect absorber with that gap, a film's efficiency would be 28.4%.", "Spin–orbit coupling, which is left out, narrows the band gap by 0.08 eV, and may move the onsets by as much.", "The remaining notes are on the crystal's structure and ground state.", "The crystal lies 92 meV per atom above another structure of this formula, one from the Materials Project in space group P-3m1.", "At its size, the gap in r²SCAN+rVV10 is typically 20 to 40% too narrow, by our tests, and can be under half the real one."]}, "run_times": {"this_property": ["HSE06 single point with band energies (12 atoms, 40 k-points, bands at 5 k-points): 33 s on 16 vCPUs (AMD EPYC).", "r²SCAN+rVV10 single point with independent-particle optics (12 atoms, 96 k-points, 48-point k-mesh for the optics, 172 bands, k·p interpolation between the k-points): 87 s on 4 vCPUs (AMD EPYC).", "r²SCAN+rVV10 single point with independent-particle optics (12 atoms, 96 k-points, 1 k-point for the optics, 40 empty bands): 43 s on 4 vCPUs (AMD EPYC).", "Together these used 17 vCPU-minutes."]}}